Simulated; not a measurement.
{"formula": "ScFeZn4", "space_group": "F-43m", "property": "relaxed structure and formation energy", "method": {"name": "r²SCAN", "program": "dft", "known_error": "On magnetic metals in our tests, it missed measured formation enthalpies by 0.08 eV per atom and volumes by 2% on average. Its competing phases and elements may have used any of our builds. Put on one zero, their energies agreed within 0.13 meV per atom in nine of ten, but about one magnetic run in fifty ended in another state."}, "notes": ["A learned potential took the relaxation's first steps, and DFT finished it. No distortion of lower symmetry was looked for, except any that an order of spins or orbitals brings, so the crystal may be unstable against one.", "The hull is built from a list of measured and predicted phases of these elements, in the same method. Most of those were relaxed by a learned potential and then loosely by DFT, which in a few left the potential's cell as it was.", "In our tests the cohesive energies of 22 transition metals missed by 0.4 eV per atom on average, and a compound carries its elements' errors in proportion.", "The states at the Fermi level are averaged over about 0.1 eV.", "The formation energy is relative to hcp Sc (ferromagnetic in r²SCAN, unlike the real metal; the moments lower that metal by about 40 meV per Sc atom), ferromagnetic bcc Fe and hcp Zn.", "Our list of phases has no other structure of this formula, so none was compared.", "r²SCAN puts the magnetic metals Cr, Fe and Co too low in energy beside many of their compounds, so one that has been made can seem unstable, most of all where that element is among its competing phases. In our tests, the formation energies of CoSb, Co₂P, Zr₂Co, HfCo₂, FeGe, FeSi and Cr₃Si lay about 0.1 to 0.2 eV per atom above measured ones, but those of Pt's alloys with Cr or Fe (CrPt₃, FePt, FePt₃ and Fe₃Pt) lay about as far below.", "r²SCAN can give a metal moments that are too large, or that the real one lacks, and can choose the wrong order."], "caution": "Some of these results are doubtful; see the notes after them.", "values": {"formation_energy_eV_per_atom": -0.157, "energy_above_hull_meV_per_atom": 102, "cohesive_energy_eV_per_atom": 2.59, "band_gap_eV": 0.0, "states_at_fermi_level_per_eV_per_atom": 0.42, "unenhanced_sommerfeld_coefficient_mJ_per_K2_per_mol_of_atoms": 0.99, "density_g_per_cm3": 6.8, "volume_Å3_per_atom": 14.75, "magnetic_order": "antiferromagnetic", "kind_of_order_is_decided_in_this_method": false, "net_moment_μB_per_formula_unit": 0.0, "dimensions_of_bonding": 3, "is_polar": false, "nearest_neighbours_Å": {"Zn–Zn": 2.49, "Fe–Zn": 2.93, "Sc–Zn": 2.93}, "neighbours": {"Sc": "12 Zn at 2.93 Å and 4 Fe at 3.06 Å", "Fe": "12 Zn at 2.93 Å and 4 Sc at 3.06 Å", "Zn": "6 Zn (3 at 2.49 and 3 at 2.51 Å), 3 Fe at 2.93 Å and 3 Sc at 2.93 Å [icosahedron]"}, "lowest_mixture_of_other_formulas": [{"formula": "ScZn3", "space_group": "Pnma", "share_of_atoms": 0.417, "formation_energy_eV_per_atom": -0.359, "structure_is_by_analogy": true}, {"formula": "Sc3Zn17", "space_group": "Im-3", "share_of_atoms": 0.417, "formation_energy_eV_per_atom": -0.263, "structure_is_from": "the Materials Project"}, {"formula": "Fe", "share_of_atoms": 0.167}], "energy_above_that_mixture_meV_per_atom": 102}, "structure": {"cell": {"a": 7.074}, "sites": [["Sc", "4a", 0, 0, 0], ["Fe", "4c", 0.25, 0.25, 0.25], ["Zn", "16e", 0.6245, 0.6245, 0.6245]], "relaxed_in": "r²SCAN", "before_relaxation": {"source": "a calculated one from the Alexandria database", "space_group": "F-43m", "cell": {"a": 7.084}, "sites": [["Sc", "4a", 0, 0, 0], ["Fe", "4c", 0.25, 0.25, 0.25], ["Zn", "16e", 0.6242, 0.6242, 0.6242]]}}, "notes_on_the_results": {"notes": ["The magnetic order is undecided, since the lowest states are too close to rank with confidence."]}, "run_times": {"relaxation_and_ground_state": ["The learned potential PET-OMat, first guess at the structure, which DFT may not use (6 atoms): 12 s on 4 vCPUs (AMD EPYC).", "r²SCAN single point, 3 runs (spin-polarised): from 13 s (6 atoms, 5×5×5 k-mesh) to 55 s (12 atoms, 216 k-points, light settings) on 4 vCPUs (Intel Xeon), summing to 89 s.", "r²SCAN relaxation (6 atoms, 432 k-points, spin-polarised, 5 steps): 17 s on 4 vCPUs (Intel Xeon).", "r²SCAN relaxation (12 atoms, 256 k-points, spin-polarised, 5 steps): 20 s on 16 vCPUs (Intel Xeon).", "r²SCAN single point, 7 runs: from 7 s (6 atoms, 7×7×7 k-mesh, light settings) to 31 s (12 atoms, 256 k-points, spin-polarised, light settings) on 4 vCPUs (Intel Xeon), summing to 1.9 min.", "r²SCAN single point, 3 runs (spin-polarised): from 17 s to 25 s (both of those: 24 atoms, 128 k-points, light settings) on 16 vCPUs, summing to 59 s.", "r²SCAN single point with band energies (12 atoms, 512 k-points, bands at 150 k-points, spin-polarised): 24 s on 16 vCPUs (AMD EPYC).", "Together these used 43 vCPU-minutes."]}}